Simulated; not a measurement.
{"formula": "K5BaNbP4", "space_group": "Cc", "property": "refractive index and optical absorption", "method": {"name": "r²SCAN+rVV10 by independent particles, moved to HSE06's gap, without excitons, local fields, phonons or spin–orbit coupling", "program": "dft", "known_error": "In our tests on 54 crystals with direct gaps over 1.2 eV, it missed the refractive index measured below the gap by 3% on average, while Abbe numbers were about a quarter too high, and absorption near the edge was often only half the measured."}, "notes": ["The onsets share the error of HSE06's gap. In our tests on 150 semiconductors to which it gave 1 to 4 eV, HSE06 missed the measured gap by 0.3 eV on average, and was up to about 1 eV too narrow in ionic ones.", "Coordinates of k are in the reciprocal axes of the conventional cell.", "The remaining notes are on the crystal's structure and ground state.", "The gap in r²SCAN+rVV10 is typically 20 to 30% too narrow, by our tests."], "caution": "Some of these results are doubtful; see the notes after them.", "structure": {"cell": {"a": 10.098, "b": 17.584, "c": 7.905, "beta": 91.39}, "sites": [["K", "4a", 0, 0.0294, 0], ["K", "4a", 0.0076, 0.3616, 0.3249], ["K", "4a", 0.228, 0.4298, 0.7955], ["K", "4a", 0.2899, 0.0693, 0.338], ["K", "4a", 0.2964, 0.266, 0.5007], ["Ba", "4a", 0.2029, 0.2344, 0.0084], ["Nb", "4a", 0.0048, 0.1669, 0.6085], ["P", "4a", 0.0014, 0.2971, 0.7114], ["P", "4a", 0.0092, 0.1714, 0.3045], ["P", "4a", 0.1991, 0.1041, 0.7205], ["P", "4a", 0.3043, 0.396, 0.1913]], "relaxed_in": "r²SCAN+rVV10", "starting_structure": "a guess, made by putting other elements into another crystal's structure, and relaxing or resizing it with learned potentials"}, "values": {"refractive_index_at_long_wavelengths": 2.44, "electronic_permittivity": 5.95, "refractive_index_at_589_nm": 3.1, "refractive_index_at_589_nm_by_polarisation": {"at 18° from c": 3.02, "along b": 3.06, "at 19° from a": 3.23}, "birefringence_at_long_wavelengths": 0.076, "birefringence_at_589_nm": 0.205, "abbe_number": null, "onset_of_direct_absorption_at_1_per_μm_eV": 1.98, "onset_above_band_gap_eV": 0.15, "onset_of_direct_absorption_at_10_per_μm_eV": 2.28, "direct_absorption_at_589_nm_per_μm": 5.0, "efficiency_of_an_ideal_solar_cell_0.5_μm_thick_by_direct_absorption_percent": 21.4}, "ground_state": {"method": "r²SCAN+rVV10", "program": "dft", "energy_above_hull_meV_per_atom": 0, "magnetic_order": "none"}, "notes_on_the_results": {"notes": ["Every transition is moved up by 0.46 eV, which makes the least direct gap 1.91 eV, as in HSE06. The band gap in HSE06 is 1.83 eV, and without phonons nothing is absorbed between the two.", "The transition across r²SCAN+rVV10's least direct gap, at the zone-boundary point k = (0, 1, 0), is forbidden or nearly so: its Kane energy 2|p|²/m is under 0.01 eV. The first transition at that point whose mean Kane energy is 1 eV or more lies 1.82 eV higher.", "The polarisations' onsets lie close together: their spread, from where one reaches 1 per μm to where all do, is 0.06 eV.", "Up to 9 eV, the mean ε₂, smoothed by 0.1 eV, has peaks of 6.7 at 2.7 eV and 6.7 at 4.1 eV.", "Light of 589 nm lies above the direct gap, so the index there is the real part of a complex one, which we haven't tested and which can change fast with the wavelength. The mean index rises by 0.6190 from 656 to 486 nm, for an Abbe number of 3.4, which doesn't count, since the crystal absorbs at or near those wavelengths.", "Sunlight (AM1.5G) offers 18.7 mA/cm² above the band gap of 1.83 eV, of which a film 500 nm thick on a mirror, with no reflection at its front, absorbs 15.2 by direct transitions. With only the radiative loss of a perfect absorber with that gap, a film's efficiency would be 21.4%."]}, "run_times": {"this_property": ["HSE06 single point with band energies (22 atoms, 3×3×3 k-mesh, bands at 5 k-points): 48 s on 32 vCPUs (Intel Xeon).", "r²SCAN+rVV10 single point with independent-particle optics (22 atoms, 36 k-points, 229 bands, k·p interpolation between the k-points): 1.7 min on 16 vCPUs (Intel Xeon).", "r²SCAN+rVV10 single point with independent-particle optics (22 atoms, 36 k-points, 1 k-point for the optics, 56 empty bands): 75 s on 16 vCPUs (Intel Xeon).", "Together these used 73 vCPU-minutes."]}}